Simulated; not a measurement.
{"formula": "SrPmAgS3", "space_group": "P2_1/m", "property": "effective masses", "method": {"name": "r²SCAN without spin–orbit coupling or phonons, as the bare bands' conductivity masses, averaged over each edge's carriers at 300 K", "program": "Our DFT code and BoltzTraP2 26.3.1", "known_error": "We have no test with 4f electrons in the core, and in our tests against HSE06 with spin–orbit coupling, r²SCAN's mean masses were 8% off for the electrons of 12 semiconductors and 13% off for the holes of nine, which were mostly too light."}, "notes": ["A carrier's mass is the harmonic mean over directions.", "The distance to the next band is the least at one k-point, among the states within 0.1 eV of the edge.", "Real 4f levels, which are left out, can lie within the gap, and then take the place of a band edge.", "Coordinates of k are in the reciprocal axes of the conventional cell.", "The remaining notes are on the crystal's structure and ground state.", "Pm is calculated as trivalent, with its 4f electrons held in the core, so their moment and levels are left out. Its PAW file is pslibrary's, regenerated with an added f projector that was set by agreement with VASP.", "r²SCAN puts Cu's and Ag's filled d levels too high, so such a compound's gap is typically 0.6 to 1.1 eV too narrow, and can close."], "values": {"electron_mass_mₑ": 0.52, "electron_masses_by_direction_mₑ": {"along b": 0.33, "at 3° from a": 0.42, "at 3° from the normal to the ab plane": 2.8}, "electron_density_of_states_mass_mₑ": 0.67, "effective_density_of_conduction_states_at_300_K_per_cm3": 1.4e+19, "conduction_bottom_at": "zone-boundary point k = (0, 0, 0.5)", "distance_to_the_next_conduction_band_eV": 0.48, "hole_mass_mₑ": 1.3, "hole_masses_by_direction_mₑ": {"along b": 0.46, "at 7° from the normal to the bc plane": 8.5, "at 7° from c": 29}, "hole_density_of_states_mass_mₑ": 3.5, "effective_density_of_valence_states_at_300_K_per_cm3": 1.7e+20, "valence_top_at": "Γ", "distance_to_the_next_valence_band_eV": 0.27}, "structure": {"cell": {"a": 8.375, "b": 4.079, "c": 8.947, "beta": 103.26}, "sites": [["Ag", "2e", 0.0941, 0.25, 0.0844], ["Sr", "2e", 0.1907, 0.25, 0.731], ["Pm", "2e", 0.6718, 0.25, 0.6707], ["S", "2e", 0.1026, 0.25, 0.3692], ["S", "2e", 0.5664, 0.25, 0.3434], ["S", "2e", 0.7563, 0.25, 0.9962]], "relaxed_in": "r²SCAN", "starting_structure": "a calculated one from the Alexandria database"}, "ground_state": {"method": "r²SCAN", "program": "our DFT code", "energy_above_hull_meV_per_atom": 12, "magnetic_order_without_4f_moments": "none"}, "run_times": {"this_property": ["Our DFT code, r²SCAN single point with band energies, 6 runs (12 atoms, 36 k-points): from 11 s (bands at 96 k-points) to 25 s (bands at 320 k-points) on 16 vCPUs (Intel Xeon), summing to 1.8 min.", "BoltzTraP2, band interpolation and Boltzmann transport (12 atoms, 3 bands, 533 irreducible k-points): 25 s on 4 vCPUs (AMD EPYC).", "Together these used 30 vCPU-minutes."]}}